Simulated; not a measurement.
{"formula": "La2Zn7In", "space_group": "P-4m2", "property": "relaxed structure and formation energy", "method": {"name": "r²SCAN", "program": "dft", "known_error": "On alloys and other crystals with few anions or none in our tests, it missed measured formation enthalpies by 0.05 eV per atom and volumes by 1.5% on average. Its competing phases and elements may have used any of our builds. Put on one zero, their energies agreed within 0.13 meV per atom in nine of ten, but about one magnetic run in fifty ended in another state."}, "notes": ["A learned potential took the relaxation's first steps, and DFT finished it. No distortion of lower symmetry was looked for, except any that an order of spins or orbitals brings, so the crystal may be unstable against one.", "The hull is built from a list of measured and predicted phases of these elements, in the same method. Most of those were relaxed by a learned potential and then loosely by DFT, which in a few left the potential's cell as it was.", "The states at the Fermi level are averaged over about 0.1 eV.", "A label such as Zn1 counts that element's sites, in the structure's order.", "The formation energy is relative to double hcp La, hcp Zn and tetragonal In.", "Our list of phases has no other structure of this formula, so none was compared."], "structure": {"cell": {"a": 4.361, "c": 10.607}, "sites": [["La", "2g", 0, 0.5, 0.2388], ["Zn", "1a", 0, 0, 0], ["Zn", "1b", 0.5, 0.5, 0], ["Zn", "1c", 0.5, 0.5, 0.5], ["Zn", "2g", 0, 0.5, 0.6457], ["Zn", "2g", 0, 0.5, 0.8773], ["In", "1d", 0, 0, 0.5]], "relaxed_in": "r²SCAN", "before_relaxation": {"source": "a calculated one from the Alexandria database", "space_group": "P-4m2", "cell": {"a": 4.413, "c": 10.622}, "sites": [["La", "2g", 0, 0.5, 0.2368], ["Zn", "1a", 0, 0, 0], ["Zn", "1b", 0.5, 0.5, 0], ["Zn", "1c", 0.5, 0.5, 0.5], ["Zn", "2g", 0, 0.5, 0.6458], ["Zn", "2g", 0, 0.5, 0.8775], ["In", "1d", 0, 0, 0.5]]}}, "values": {"formation_energy_eV_per_atom": -0.404, "energy_above_hull_meV_per_atom": 7, "cohesive_energy_eV_per_atom": 2.46, "band_gap_eV": 0.0, "states_at_fermi_level_per_eV_per_atom": 0.56, "unenhanced_sommerfeld_coefficient_mJ_per_K2_per_mol_of_atoms": 1.32, "density_g_per_cm3": 7.0, "volume_Å3_per_atom": 20.17, "magnetic_order": "none", "dimensions_of_bonding": 3, "is_polar": false, "nearest_neighbours_Å": {"Zn–Zn": 2.46, "Zn–In": 2.67, "La–Zn": 3.32}, "neighbours": {"La": "14 Zn (8 at 3.32, 4 at 3.34 and 2 at 3.53 Å) and 2 In at 3.53 Å", "Zn1 and Zn2": "8 Zn (4 at 2.54 and 4 at 3.08 Å) and 4 La at 3.34 Å", "Zn3": "4 Zn at 2.67 Å, 4 In at 3.08 Å and 4 La at 3.53 Å [distorted cuboctahedron]", "Zn4": "3 Zn (1 at 2.46 and 2 at 2.67 Å), 2 In at 2.67 Å and 4 La at 3.32 Å", "Zn5": "5 Zn (1 at 2.46 and 4 at 2.54 Å) and 4 La at 3.32 Å", "In": "8 Zn (4 at 2.67 and 4 at 3.08 Å) and 4 La at 3.53 Å [distorted cuboctahedron]"}, "lowest_mixture_of_other_formulas": [{"formula": "La3Zn22", "space_group": "I4_1/amd", "share_of_atoms": 0.5, "formation_energy_eV_per_atom": -0.314, "structure_is_from": "the Materials Project"}, {"formula": "LaZnIn", "space_group": "P6_3mc", "share_of_atoms": 0.3, "formation_energy_eV_per_atom": -0.6, "structure_is_from": "our own calculations"}, {"formula": "LaZn4", "space_group": "Cmcm", "share_of_atoms": 0.2, "formation_energy_eV_per_atom": -0.372, "structure_is_from": "the Materials Project"}], "energy_above_that_mixture_meV_per_atom": 7}, "notes_on_the_results": {"notes": ["The relaxed crystal is itself among the listed phases, one from Alexandria.", "No lower state came from starting with parallel or opposed spins."]}, "run_times": {"relaxation_and_ground_state": ["The learned potential PET-MAD, first guess at the structure, which DFT may not use (10 atoms): 10 s on 4 vCPUs (AMD EPYC).", "r²SCAN single point, 8 runs (10 atoms): from 12 s (192 k-points, light settings) to 44 s (192 k-points, spin-polarised, light settings) on 4 vCPUs (AMD EPYC), summing to 3.2 min.", "r²SCAN single point, 4 runs (20 atoms, spin-polarised, light settings): from 12 s to 23 s (both of those: 96 k-points) on 16 vCPUs (AMD EPYC), summing to 64 s.", "r²SCAN relaxation (10 atoms, 196 k-points, 5 steps): 28 s on 4 vCPUs (AMD EPYC).", "r²SCAN single point with band energies (10 atoms, 256 k-points, bands at 121 k-points): 14 s on 16 vCPUs (AMD EPYC).", "Together these used 36 vCPU-minutes."]}}